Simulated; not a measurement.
{"formula": "K2MgMnCl6", "space_group": "R-3m", "property": "effective masses", "method": {"name": "r²SCAN+U+rVV10 without spin–orbit coupling or phonons, as the bare bands' conductivity masses, averaged over each edge's carriers at 300 K", "program": "The DFT code and BoltzTraP2 26.3.1"}, "notes": ["A carrier's mass is the harmonic mean over directions.", "The distance to the next band is the least at one k-point, among the states within 0.1 eV of the edge.", "The masses are averaged over magnetic domains.", "The moments are held in their order, which a real crystal may have lost at 300 K. Another order, even of nearly the same energy, can halve or double a heavy mass.", "Values are capped at 50 mₑ. A heavier mass is only rough, and the interpolation's noise can make it far too light.", "These masses can depend strongly on the U, and with the same U two codes differed by a quarter in one of our tests. Real carriers in such a crystal may hop as small polarons, which are left out.", "The remaining notes are on the crystal's structure and ground state.", "In our tests on five chlorides and bromides, the gap in r²SCAN with a U was up to 1.5 eV too narrow.", "r²SCAN+U+rVV10 can choose the wrong magnetic order, or give one to a crystal that really has none."], "caution": "Some of these results are doubtful; see the notes after them.", "values": {"electron_mass_mₑ": 10, "electron_masses_by_direction_mₑ": {"in the ab plane": 7.3, "along c": "over 50"}, "electron_density_of_states_mass_mₑ": 9.4, "effective_density_of_conduction_states_at_300_K_per_cm3": 7.2e+20, "distance_to_the_next_conduction_band_of_its_spin_eV": 0.0, "hole_mass_mₑ": 3.1, "hole_masses_by_direction_mₑ": {"in the ab plane": 2.1, "along c": "over 50"}, "hole_density_of_states_mass_mₑ": 5.0, "effective_density_of_valence_states_at_300_K_per_cm3": 2.8e+20, "distance_to_the_next_valence_band_of_its_spin_eV": 0.08}, "structure": {"cell": {"a": 6.981, "c": 35.516}, "sites": [["K", "6c", 0, 0, 0.1239], ["K", "6c", 0, 0, 0.2908], ["Mg", "6c", 0, 0, 0.4136], ["Mn", "3a", 0, 0, 0], ["Mn", "3b", 0, 0, 0.5], ["Cl", "18h", 0.1642, 0.8358, 0.4565], ["Cl", "18h", 0.1672, 0.8328, 0.041]], "relaxed_in": "r²SCAN+U+rVV10 (U = 1.7 eV on Mn)", "starting_structure": "a calculated one from the Alexandria database"}, "ground_state": {"method": "r²SCAN+U+rVV10", "program": "dft", "energy_above_hull_meV_per_atom": 34, "magnetic_order": "antiferromagnetic"}, "notes_on_the_results": {"notes": ["Electrons: 7.30 mₑ in the ab plane and 81 along c, with a harmonic mean of 10.5. Their density-of-states mass, with all bands and valleys, is 9.41 mₑ. At the edge's own wavevector, the next band of its spin lies 0.04 eV higher. Among the states within 0.1 eV of the edge, that vertical distance falls to zero.", "Holes: 2.08 mₑ in the ab plane and 540 along c, with a harmonic mean of 3.12. Their density-of-states mass, with all bands and valleys, is 5.03 mₑ. At the edge's own wavevector, the next band of its spin lies 0.20 eV lower. Among the states within 0.1 eV of the edge, that vertical distance falls to about 0.08 eV.", "The magnetic cell is twice as large as the crystal's primitive cell. That folds the bands, so the next band can be the same one, brought from another wavevector."], "on_the_method": {"known_error": "We have no test on magnets or on bands as narrow as its electrons' and holes', whose masses depend strongly on the functional and the U, and whose real carriers often hop as small polarons."}}, "run_times": {"this_property": ["r²SCAN+U+rVV10 single point with band energies, 8 runs (40 atoms, 54 k-points, spin-polarised): from 2.1 min (bands at 20 k-points) to 9.9 min (bands at 160 k-points) on 16 vCPUs (Intel Xeon), summing to 44 min.", "BoltzTraP2, band interpolation and Boltzmann transport (40 atoms, 20 bands, 375 irreducible k-points): 5 s on 4 vCPUs (AMD EPYC).", "Together these used 12 vCPU-hours."]}}